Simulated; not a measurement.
{"formula": "CaAu11Ga", "space_group": "C2/m", "property": "orbital make-up of the electronic states", "method": {"name": "r²SCAN, with Löwdin's projections of the states", "program": "our DFT code", "known_error": "In our tests on 61 crystals, our DFT code and VASP agreed within 0.05 eV on a centre and 1 point on a share nine times in ten, but another choice of orbitals often changes a share by 10 to 60% of itself, and typically moves a centre by 0.1 eV, or by 0.3 for an early metal's d and 0.7 for a metal's p."}, "notes": ["Our DFT code projects the states on free atoms' orbitals, made orthogonal by Löwdin's method, and our own script averages over energy, so counts and shares are approximate.", "A shell's centre is the mean energy of the middle 80% of its filled states, over all its element's atoms, and its marks are the means around their 10% and 90% points. Its count includes its share of the bonds, so a formally empty shell has one too.", "Energies are from the Fermi level, and states are counted down to −12 eV, or −17 for Ga 4s and Ga 4p. A shell may have gaps between its marks, so its centre is a mean and needn't be a level. Weight in a distant band can pull a mark far out, and the centre too.", "Densities of states are of both spins, and are converged to about 5%, except beside narrow peaks and in dips. Those at the Fermi level are averaged over about 0.1 eV, so beside a steep edge they take in its tail.", "The empty d shell of Ca is projected on for the shares, and not for the counts.", "The d shell of Ca is wide enough to take in part of the neighbours' states, so its weight at the Fermi level can be too high.", "These states are calculated without spin–orbit coupling, which would split Au 5d."], "caution": "Some of these results are doubtful; see the notes after them.", "values": {"filled_shells": {"Au 5d": {"electrons_per_atom": 9.8, "centre_eV": -4.47, "lower_mark_eV": -6.4, "upper_mark_eV": -2.6}, "Ga 4s": {"electrons_per_atom": 1.4, "centre_eV": -7.25, "lower_mark_eV": -9.7, "upper_mark_eV": -1.3}, "Ga 4p": {"electrons_per_atom": 2.6, "centre_eV": -4.36, "lower_mark_eV": -7.5, "upper_mark_eV": -0.6}}, "states_at_the_fermi_level_per_eV_per_atom": 0.26, "mean_states_per_eV_per_atom_in_ranges_from_the_fermi_level": {"−1.5 to 0 eV": 0.28, "−0.3 to 0 eV": 0.27, "0 to 0.3 eV": 0.28, "0 to 1.5 eV": 0.3}, "shares_at_the_fermi_level_percent": {"Au 5d": 25, "Ga 4p": 12, "Ca 3d": 7, "Ga 4s": 3, "the rest": 53}, "states_at_the_fermi_level_per_eV_per_atom_of_its_element": {"Ca 3d": 0.23, "Au 5d": 0.077, "Ga 4s": 0.09, "Ga 4p": 0.41}}, "structure": {"cell": {"a": 5.471, "b": 13.44, "c": 6.996, "beta": 107.62}, "sites": [["Ca", "2a", 0, 0, 0], ["Au", "2c", 0, 0, 0.5], ["Au", "4e", 0.25, 0.25, 0], ["Au", "8j", 0.0739, 0.3953, 0.2187], ["Au", "8j", 0.1404, 0.1758, 0.3496], ["Ga", "2d", 0, 0.5, 0.5]], "relaxed_in": "r²SCAN", "starting_structure": "a calculated one from the Alexandria database"}, "ground_state": {"method": "r²SCAN", "program": "our DFT code", "energy_above_hull_meV_per_atom": 19, "magnetic_order": "none"}, "notes_on_the_results": {"notes": ["Within 1.5 eV of the Fermi level the density of states, per eV and atom and averaged over about 0.1 eV, is highest (0.35) at the upper end of that range. Within 1.5 eV of the Fermi level it is lowest (0.26) at −0.05 eV.", "The rest of the states lies in shells that aren't named, such as most elements' outer s, or in no orbital, as between the atoms. At the Fermi level it is so large that the named shells are a poor description. Most metals' empty p shells aren't projected on, so their neighbours' counts and shares take in part of that weight."]}, "run_times": {"this_property": ["Our DFT code, r²SCAN single point with density of states, 2 runs (13 atoms, 294 k-points, 1,960-point k-mesh for the density of states): 79 to 80 s each on 16 vCPUs (AMD EPYC).", "Of these, the runs added for the analysis of the shells (methods run: r²SCAN) used 21 vCPU-minutes.", "Of these, the runs added for the analysis of the Fermi level (methods run: r²SCAN) used 21 vCPU-minutes.", "A calculation may also rest on runs that weren't added for it."]}}